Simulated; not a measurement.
{"formula": "Gd2YMg3Rh2Pd", "space_group": "Amm2", "property": "plasma frequency and Fermi velocity", "method": {"name": "r²SCAN", "program": "The DFT code and BoltzTraP2 26.3.1", "known_error": "In our tests on 28 metals, its plasma frequencies missed the measured ones by 13% in the median and were mostly too high, most of all in the magnets Fe and FeSn, at 1.7 and 2.6 times the measured."}, "notes": ["BoltzTraP2 interpolated the bands from 1768 irreducible k-points. The sums over the Fermi surface are at 300 K, without spin–orbit coupling. The plasma frequency is Drude's, unscreened. All electrons are taken to have one mean free path λ, which isn't calculated. Correlations that make electrons heavier are left out.", "These are the figures of the magnetic order that is given, and can change much with that order.", "The remaining notes are on the crystal's structure and ground state.", "r²SCAN can choose the wrong magnetic order in a metal."], "caution": "The crystal's structure or ground state is in some doubt; see the notes after the results.", "values": {"plasma_frequency_eV": 2.61, "rms_fermi_velocity_1e5_m_per_s": 2.76, "resistivity_times_mean_free_path_1e-16_ohm_m2": 22.4, "lowest_plasma_frequency_eV": 2.26, "highest_plasma_frequency_eV": 3.11, "resistivity_times_mean_free_path_along_best_axis_1e-16_ohm_m2": 15.9, "resistivity_times_mean_free_path_along_worst_axis_1e-16_ohm_m2": 28.9}, "structure": {"cell": {"a": 4.026, "b": 12.783, "c": 7.369}, "sites": [["Gd", "4d", 0, 0.2089, 0], ["Y", "2a", 0, 0, 0.374], ["Mg", "2b", 0.5, 0, 0.0377], ["Mg", "4e", 0.5, 0.1216, 0.6674], ["Rh", "4e", 0.5, 0.1673, 0.291], ["Pd", "2a", 0, 0, 0.7907]], "relaxed_in": "r²SCAN", "starting_structure": "a calculated one from the Open Quantum Materials Database"}, "ground_state": {"method": "r²SCAN", "program": "dft", "energy_above_hull_meV_per_atom": 0, "magnetic_order": "antiferromagnetic", "kind_of_order_is_decided_in_this_method": false}, "notes_on_the_results": {"notes": ["The plasma frequency is 3.11 eV along a, 2.37 along c and 2.26 along b, with a root mean square of 2.61. On their own k-mesh, these sums have 0.72 states per eV and atom at the Fermi level.", "The resistivity times λ is 15.9 × 10⁻¹⁶ Ω m² along a, 27.3 along c and 28.9 along b, with a harmonic mean of 22.4.", "The remaining notes are on the crystal's structure and ground state.", "The magnetic order is undecided, since the lowest states are too close to rank with confidence."]}, "run_times": {"this_property": ["r²SCAN single point with band energies, 13 runs (18 atoms, 240 k-points, spin-polarised): from 95 s (bands at 51 k-points) to 5.2 min (bands at 442 k-points) on 16 vCPUs, summing to 38 min.", "BoltzTraP2, band interpolation and Boltzmann transport, 5 runs (18 atoms): from 5 s (14 bands, 51 irreducible k-points) to 22 s (16 bands, 1,768 irreducible k-points) on 4 vCPUs (AMD EPYC), summing to 51 s.", "Together these used 10 vCPU-hours."]}}